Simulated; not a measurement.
{"formula": "Ca8Ga2Ge", "space_group": "C2/m", "property": "orbital make-up of the electronic states", "method": {"name": "r²SCAN, with Löwdin's projections of the states", "program": "our DFT code", "known_error": "In our tests on 61 crystals, our DFT code and VASP agreed within 0.05 eV on a centre and 1 point on a share nine times in ten, but another choice of orbitals often changes a share by 10 to 60% of itself, and typically moves a centre by 0.1 eV, or by 0.3 for an early metal's d and 0.7 for a metal's p."}, "notes": ["Our DFT code projects the states on free atoms' orbitals, made orthogonal by Löwdin's method, and our own script averages over energy, so counts and shares are approximate.", "A shell's centre is the mean energy of the middle 80% of its filled states, over all its element's atoms, and its marks are the means around their 10% and 90% points. Its count includes its share of the bonds, so a formally empty shell has one too.", "Energies are from the Fermi level, and states are counted down to −17 eV. A shell may have gaps between its marks, so its centre is a mean and needn't be a level. Weight in a distant band can pull a mark far out, and the centre too.", "Densities of states are of both spins, and are converged to about 5%, except beside narrow peaks and in dips. Those at the Fermi level are averaged over about 0.1 eV, so beside a steep edge they take in its tail.", "The rest of the states lies in shells that aren't named, such as most elements' outer s, or in no orbital, as between the atoms. Most metals' empty p shells aren't projected on, so their neighbours' counts and shares take in part of that weight.", "The empty d shell of Ca is projected on for the shares, and not for the counts.", "The d shell of Ca is wide enough to take in part of the neighbours' states, so its weight at the Fermi level can be too high."], "caution": "The crystal's structure or ground state is in some doubt; see the notes after the results.", "values": {"filled_shells": {"Ga 4s": {"electrons_per_atom": 1.6, "centre_eV": -5.96, "lower_mark_eV": -6.4, "upper_mark_eV": -3.8}, "Ga 4p": {"electrons_per_atom": 3.8, "centre_eV": -1.29, "lower_mark_eV": -2.6, "upper_mark_eV": -0.7}, "Ge 4s": {"electrons_per_atom": 1.7, "centre_eV": -8.22, "lower_mark_eV": -8.4, "upper_mark_eV": -6.2}, "Ge 4p": {"electrons_per_atom": 4.3, "centre_eV": -1.92, "lower_mark_eV": -2.9, "upper_mark_eV": -1.0}}, "states_at_the_fermi_level_per_eV_per_atom": 0.38, "mean_states_per_eV_per_atom_in_ranges_from_the_fermi_level": {"−1.5 to 0 eV": 0.61, "−0.3 to 0 eV": 0.29, "0 to 0.3 eV": 0.41, "0 to 1.5 eV": 0.87}, "shares_at_the_fermi_level_percent": {"Ca 3d": 66, "Ga 4p": 8, "Ge 4p": 4, "Ga 4s": 1, "the rest": 21}, "states_at_the_fermi_level_per_eV_per_atom_of_its_element": {"Ca 3d": 0.34, "Ga 4s": 0.018, "Ga 4p": 0.18, "Ge 4s": 0.017, "Ge 4p": 0.15}}, "structure": {"cell": {"a": 18.66, "b": 5.22, "c": 7.277, "beta": 108.97}, "sites": [["Ca", "4i", 0.0951, 0, 0.4385], ["Ca", "4i", 0.1651, 0, 0.9605], ["Ca", "4i", 0.2915, 0, 0.6871], ["Ca", "4i", 0.4709, 0, 0.207], ["Ga", "4i", 0.3198, 0, 0.2996], ["Ge", "2a", 0, 0, 0]], "relaxed_in": "r²SCAN", "starting_structure": "a calculated one from the Alexandria database"}, "ground_state": {"method": "r²SCAN", "program": "our DFT code", "energy_above_hull_meV_per_atom": 40, "magnetic_order": "ferromagnetic", "kind_of_order_is_decided_in_this_method": false}, "notes_on_the_results": {"notes": ["Within 1.5 eV of the Fermi level the density of states, per eV and atom and averaged over about 0.1 eV, is highest (1.26) at +1.35 eV. Within 1.5 eV of the Fermi level it is lowest (0.25) at −0.25 eV.", "The remaining notes are on the crystal's structure and ground state.", "The magnetic order is undecided, since a rougher run with opposed spins, which are slight within the atomic spheres, ended near or below parallel spins and wasn't followed up. DFT often gives a metal weak moments that the real one lacks, so this one's may not be real."]}, "run_times": {"this_property": ["Our DFT code, r²SCAN single point with density of states, 2 runs (11 atoms, 245 k-points, 1,690-point k-mesh for the density of states, spin-polarised): 8.2 to 9.2 min each on 16 vCPUs (AMD EPYC).", "Of these, the runs added for the analysis of the shells (methods run: r²SCAN) used 2.2 vCPU-hours.", "Of these, the runs added for the analysis of the Fermi level (methods run: r²SCAN) used 2.5 vCPU-hours.", "A calculation may also rest on runs that weren't added for it."]}}